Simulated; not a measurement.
{"formula": "Ba4AgAu", "space_group": "P4/mmm", "property": "Bader charges", "method": {"name": "r²SCAN, with Bader's analysis of the density", "program": "our DFT code", "known_error": "In our tests on over 100 crystals, our DFT code's and VASP's mean charges of an element differed by 0.01 e in the median, and by about 0.3 e at most, in perchlorates, where our DFT code's match a calculation with all the electrons."}, "notes": ["A Bader charge is not an oxidation state: in a salt it's usually smaller, and in an alloy it also counts how the atoms share the space.", "Our own script averages the atoms' charges, and gives any maximum of the density on a bond between two like atoms of a non-metal or metalloid to those atoms.", "Electrons between the atoms, as in an electride, count as an atom's unless the density has a maximum there.", "The values leave out spin–orbit coupling.", "The remaining notes are on the crystal's structure and ground state.", "r²SCAN can give a metal moments that are too large, or that the real one lacks, and can choose the wrong order."], "caution": "The crystal's structure or ground state is in some doubt; see the notes after the results.", "structure": {"cell": {"a": 5.687, "c": 8.009}, "sites": [["Ba", "4i", 0, 0.5, 0.2586], ["Ag", "1a", 0, 0, 0], ["Au", "1d", 0.5, 0.5, 0.5]], "relaxed_in": "r²SCAN", "starting_structure": "a calculated one from the Alexandria database"}, "values": {"mean_charges_e": {"Ba": 0.97, "Ag": -1.77, "Au": -2.11}, "mean_basin_volumes_Å3": {"Ba": 37.5, "Ag": 54.5, "Au": 54.7}}, "ground_state": {"method": "r²SCAN", "program": "our DFT code", "energy_above_hull_meV_per_atom": 53, "magnetic_order": "ferromagnetic", "kind_of_order_is_decided_in_this_method": false}, "notes_on_the_results": {"notes": ["The remaining notes are on the crystal's structure and ground state.", "The crystal's relaxation began in space group C2/m with 6 atoms in the primitive cell, and ended within 0.03 Å of the higher symmetry of space group P4/mmm.", "The magnetic order is undecided, since no order with opposed spins was tried."]}, "run_times": {"this_property": ["Our DFT code, r²SCAN single point with Bader charges (6 atoms, 360 k-points, spin-polarised): 97 s on 16 vCPUs (Intel Xeon)."]}}